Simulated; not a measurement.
{"formula": "YScIn2", "space_group": "Fm-3m", "property": "plasma frequency and Fermi velocity", "method": {"name": "r²SCAN", "program": "The DFT code and BoltzTraP2 26.3.1", "known_error": "In our tests on 28 metals, its plasma frequencies missed the measured ones by 13% in the median and were mostly too high, most of all in the magnets Fe and FeSn, at 1.7 and 2.6 times the measured."}, "notes": ["These are the figures of the magnetic order that is given, and can change much with that order."], "caution": "Some of these results are doubtful; see the notes after them.", "structure": {"cell": {"a": 7.308}, "sites": [["Y", "4a", 0, 0, 0], ["Sc", "4b", 0.5, 0.5, 0.5], ["In", "8c", 0.25, 0.25, 0.25]], "relaxed_in": "r²SCAN", "starting_structure": "a calculated one from the Alexandria database"}, "values": {"plasma_frequency_eV": null, "rms_fermi_velocity_1e5_m_per_s": null, "resistivity_times_mean_free_path_1e-16_ohm_m2": null}, "ground_state": {"method": "r²SCAN", "program": "dft", "energy_above_hull_meV_per_atom": 48, "magnetic_order": "antiferromagnetic", "kind_of_order_is_decided_in_this_method": false}, "notes_on_the_results": {"notes": ["The sums over the Fermi surface are at 300 K, without spin–orbit coupling. The plasma frequency is Drude's, unscreened. All electrons are taken to have one mean free path λ, which isn't calculated. Correlations that make electrons heavier are left out. The figures below failed a check, so they are only a guide, and aren't given as values.", "The plasma frequency is 2.98 eV in all directions. The root-mean-square velocity is 4.62 × 10⁵ m/s. On their own k-mesh, these sums have 0.39 states per eV and atom at the Fermi level.", "The resistivity times λ is 30.1 × 10⁻¹⁶ Ω m² in all directions.", "These figures aren't quite converged: between the two densest k-meshes that were used, the lowest, the middle and the highest plasma frequency differ by 0.08, 0.19 and 0.19 eV, and their root mean square by 5%.", "These figures fail our check of the slopes at some points, where the interpolated ones are about 6% too shallow.", "The remaining notes are on the crystal's structure and ground state.", "Another structure of this formula, one from Alexandria in space group Pmmm, lies 32 meV per atom below the crystal.", "The magnetic order is undecided, since the lowest states are too close to rank with confidence. Only some starts reach its moments, and DFT often gives such a metal moments that the real one lacks, so this one's may not be real."]}, "run_times": {"this_property": ["r²SCAN single point with band energies, 26 runs (8 atoms, 1,372 k-points, spin-polarised): from 17 s (bands at 120 k-points) to 2.4 min (bands at 1,252 k-points) on 16 vCPUs, summing to 22 min.", "BoltzTraP2, band interpolation and Boltzmann transport, 5 runs (8 atoms, 12 bands): from 7 s (50 irreducible k-points) to 34 s (1,710 irreducible k-points) on 4 vCPUs (Intel Xeon), summing to 72 s.", "BoltzTraP2, band interpolation and Boltzmann transport, 2 runs (8 atoms, 12 bands): 2.2 min (4,563 irreducible k-points) and 12 min (12,519 irreducible k-points) on 32 vCPUs (Intel Xeon).", "Together these used 14 vCPU-hours."]}}